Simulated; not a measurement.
{"formula": "CaRhBi3", "space_group": "Amm2", "property": "electric field gradients and quadrupole couplings", "method": {"name": "r²SCAN+rVV10", "program": "dft", "known_error": "In our tests on 74 crystals, 83 quadrupole couplings of various elements lay typically 10% from the measured ones, and within 25% four times in five, though small ones can be far off."}, "notes": ["The gradients are for atoms at rest. Vzz is the tensor's principal value of largest size. A coupling is the size of eQVzz/h, for the isotope's tabulated quadrupole moment Q (Stone, IAEA, INDC(NDS)-0833, 2021, and for Bi arXiv:2503.19488). A site's number counts its element's sites in the structure's order. The gradients are calculated with harder PAW data than usual, which can change the gradients at elements other than Bi by about a tenth.", "Spin–orbit coupling is left out, which can move the gradients at and beside Bi. In our tests it moved some heavy elements' by next to nothing, and Bi's in Bi₂Se₃ by over half."], "caution": "Some of these results are doubtful; see the notes after them.", "structure": {"cell": {"a": 4.504, "b": 4.897, "c": 12.392}, "sites": [["Ca", "2a", 0, 0, 0], ["Rh", "2a", 0, 0, 0.3336], ["Bi", "2a", 0, 0, 0.7285], ["Bi", "2b", 0.5, 0, 0.2024], ["Bi", "2b", 0.5, 0, 0.4676]], "relaxed_in": "r²SCAN+rVV10", "starting_structure": "a calculated one from the Alexandria database"}, "values": {"sites": {"Ca": {"Vzz_1e21_V_per_m2": -1.08, "asymmetry": 0.55, "isotope": "43Ca", "quadrupole_coupling_size_MHz": 1.07, "highest_NQR_line_MHz": 0.222}, "Rh": {"Vzz_1e21_V_per_m2": -1.56, "asymmetry": 0.08}, "Bi1": {"Vzz_1e21_V_per_m2": -56.5, "asymmetry": 0.73, "Vzz_axis": "along c", "isotope": "209Bi", "quadrupole_coupling_size_MHz": 577, "highest_NQR_line_MHz": 91.9}, "Bi2": {"Vzz_1e21_V_per_m2": 45.8, "asymmetry": 0.0, "Vzz_axis": "along b", "isotope": "209Bi", "quadrupole_coupling_size_MHz": 467, "highest_NQR_line_MHz": 77.8}, "Bi3": {"Vzz_1e21_V_per_m2": 65.6, "asymmetry": 0.31, "Vzz_axis": "along c", "isotope": "209Bi", "quadrupole_coupling_size_MHz": 670, "highest_NQR_line_MHz": 111}}}, "ground_state": {"method": "r²SCAN+rVV10", "program": "dft", "energy_above_hull_meV_per_atom": 121, "magnetic_order": "none"}, "notes_on_the_results": {"notes": ["By Löwdin's projections, Bi1's p orbital along the axis of Vzz holds 1.28 electrons, and the two across it 0.99 each on average; Bi2's p orbital along the axis of Vzz holds 0.97 electrons, and the two across it 1.12 each on average; Bi3's p orbital along the axis of Vzz holds 0.94 electrons, and the two across it 1.27 each on average. These counts move charge from anions to cations, so they compare only between sites with like neighbours, and to about 0.03 electron. In our tests such counts followed large changes of a gradient, but not always those of about 10%.", "At Ca and Rh, a coarser mesh of k-points may change the gradient by up to a quarter, or by 0.04 × 10²¹ V/m² where it is small."]}, "run_times": {"this_property": ["r²SCAN+rVV10 single point with electric field gradients, 2 runs (5 atoms, 800 eV cutoff): 50 s (2,880 k-points) and 59 s (1,408 k-points) on 16 vCPUs.", "r²SCAN+rVV10 single point (5 atoms, 640 k-points): 20 s on 4 vCPUs (AMD EPYC).", "Together these used 30 vCPU-minutes."]}}